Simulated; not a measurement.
{"property": "core-level binding energies and their shifts (XPS)", "surface": "bare Mo(110)", "species": "What this step leaves on the surface.", "step": "Further dissociation, on bare Mo(110): first CoCp(CO)₂ dissociates at its bond to CO; and in this step the fragment gives CO to the face", "equation": "Co(C₅H₅)(CO)* → Co(C₅H₅)* + CO*", "notation": "A star marks what is bound to the surface. Cp is cyclopentadienyl and CO is carbonyl.", "molecules": ["CoCp(CO)₂, dicarbonyl(cyclopentadienyl)cobalt"], "structure_from": "r²SCAN+rVV10 in our DFT code relaxed it, after a search with a learned potential. In that functional the step's energy is +0.17 eV, where a negative one is downhill. That doesn't show that the step occurs, and the product may have lower forms.", "series": ["Core levels after a step on several surfaces: first CoCp(CO)₂ dissociates at its bond to CO; and in this step the fragment gives CO to the face, changing the surface", "Core levels after a step on bare Mo(110): CoCp(CO)₂ loses one CO after another, the first as it arrives from the gas, changing the number of ligands already lost"], "slab": "The slab was cut from the bulk crystal, with 4 atomic layers. The lowest 2 are held at the bulk's places. Here its cell has 64 Mo, Co, 7 C, 5 H and 2 O in all, on 1.12 nm², which makes 0.89 of the added species per nm².", "definition": "A binding energy is the energy that takes one electron out of that atom's core shell, with the other electrons relaxed and the nuclei held, as in the main line of an X-ray photoelectron spectrum (XPS). It counts from the Fermi level. For a shift from a gas, the clean face's work function is added. A shift is this line less the other, so that a positive one is a higher binding energy. Its initial-state part is the change in the depth of the shell's Kohn–Sham level without a hole, and its final-state part is the rest, which is negative where the hole is better screened. Satellites, multiplets and vibrations are left out.", "method": "Plane-wave PAW DFT in VASP 6.6.1, in r²SCAN, RPBE and PBEsol, all on that one structure, with a cutoff of 450 eV, real-space projectors, Gaussian smearing of 0.15 eV, a Γ-centred 3×3 mesh, and the Coulomb kernel cut off across the vacuum. The PAW files are Mo_sv, Co, C, H and O. Each energy is the difference of two self-consistent total energies, with and without the hole (ΔSCF). The hole is spherical and has no spin, and the rest of the core is frozen. The runs have no spin. The electron goes to the Fermi level. Our own classical correction, for a charge and its mirror image with the calculated dipole, takes out the repulsion of the hole's periodic images. Charges are Bader's, from critic2, and count the hole's own. They're only a rough guide to a shift, since a hole makes its atom's basin swell, and the border between two atoms of one element moves easily. So a species' gain of Bader electrons overstates what the hole draws from the slab, most of all where its atom is bonded to the surface. A bond here is a distance within about 0.4 Å of the sum of two covalent radii.", "scale": "The calculation gives only differences, so each functional is made to match one measured line of each element, which no shift depends on: Co 2p3/2 at 778.06 eV from the Fermi level in CoTe₂ (as given by Shelke et al., 2025); O 1s at 539.9 eV in H2O gas (as given by Ozaki et al., 2016); C 1s at 290.84 eV in CH4 gas (as given by Wang and Chong, 2025); Mo 3d5/2 at 227.9 eV from the Fermi level in molybdenum (as given by the X-Ray Data Booklet).", "known_errors": "Our lab check was on faces of metals, clean and with atoms or small molecules. r²SCAN missed 19 measured shifts of the substrate's own top atoms by 0.07 eV on average, or 20% of their mean size (RPBE by 0.06 eV and PBEsol by 0.06 eV), and by 0.1 at most, and had the right sign in 15 of the 15 of 0.2 eV or more. It missed 34 binding energies by 0.20 eV on average, or 0.05% (RPBE by 0.26 eV and PBEsol by 0.27 eV), and by 0.7 at most. In a change of those from one species or surface to another it missed by 0.29 eV, or 23% of the changes' mean size. That met our own marks. It had no case like this one, with such a species on this sort of substrate, so these values' errors may be larger. A transition metal's own line in a compound is less sure: r²SCAN missed 6 measured shifts of Ti, Cr, Fe and Co between gases by 0.45 eV on average, or 18% (HSE06 by 0.30 eV). The scale of Co is set in a metallic crystal, and carries over to other materials less well. On such scales r²SCAN's binding energies of gases were off from measurements by -0.1 to +0.1 eV for Sn, -1.2 to -0.3 eV for Ti, -1.1 to -0.3 eV for Cr, +0.3 to +0.4 eV for Fe and +0.2 to +0.9 eV for Co (at most 0.3%), and no other element was tested. A distance between such a line and another element's has that error too, and shifts between like compounds should be surer. On the molecules by which we chose the PAW files, r²SCAN's shifts differed on average from those of all-electron PySCF, whose whole core relaxes, by 0.04 eV for Co (5%; 2 molecules; 0.17 eV in the final-state part alone), 0.03 eV for O (2%; 8 molecules; 0.05 eV in the final-state part alone), 0.05 eV for C (1%; 10 molecules; 0.03 eV in the final-state part alone) and 0.17 eV for Mo (3%; 4 molecules; 0.04 eV in the final-state part alone). In tests on Al, Cu or Ru, a line moved by 0.02 eV on average and 0.07 at most with the holes twice as far apart, at the same coverage (6 holes, in PBEsol); by 0.01 eV on average and 0.02 at most with a finer k-mesh (6 holes, in PBEsol); by 0.04 eV on average and 0.14 at most with a cutoff of 600 eV and exact projectors (6 holes, in r²SCAN). At the top of a tall species the holes' distance moved one by 0.11 eV. No thicker slab of a metal was tested. No shift of a surface species from a free molecule was checked against measurements, and such a one also has the error of the face's vacuum level. The lines are for this coverage, and include the field of the species in the other cells. In three PBEsol tests outside metals, a quarter of the coverage moved a line by 0.14 to 0.37 eV, or 14 to 27% of the species' change to the vacuum level. A line also depends on its structure: bonds 0.02 Å shorter moved one molecule's Hf 4f by 0.22 eV.", "substrate": {"about": "Its own lines are of a hole in a supercell of 64 atoms of the bulk crystal, at the slab's calculated lattice. The scales' crystals have lattices of their own, so even a pure metal's line can differ a little from the one that sets its scale.", "binding_energy_eV": {"Mo 3d5/2": {"r²SCAN": 227.9, "RPBE": 227.9, "PBEsol": 227.9}}, "clean_face's_work_function_eV": {"r²SCAN": 4.63, "RPBE": 4.45, "PBEsol": 4.74}, "work_function_with_the_species_in_r²SCAN_eV": 4.37}, "lines": [{"line": "Co 2p3/2", "atom": "Co1", "which_is": "Co in C5H5Co, bonded to 5 C, and to 4 Mo of the surface", "atoms_like_it_with_itself": 1, "bond_lengths_ang": {"C": [2.08, 2.09, 2.1, 2.1, 2.1], "surface Mo": [2.34, 2.34, 2.71, 2.85]}, "height_over_the_clean_face's_outermost_heavy_atom_ang": 1.8, "binding_energy_eV": {"r²SCAN": 778.59, "RPBE": 778.63, "PBEsol": 778.67}, "shifts": [{"from": "free CoCp(CO)2's Co bonded to 7 C", "eV": {"r²SCAN": -3.25, "RPBE": -3.25, "PBEsol": -3.03}, "initial-state_part_in_r²SCAN_eV": 0.0, "final-state_part_in_r²SCAN_eV": -3.25}], "in_r²SCAN": {"bader_charge_without_and_with_the_hole_e": [-0.13, -0.14], "species'_gain_of_bader_electrons_with_the_hole": 0.98, "correction_for_the_hole's_images_already_included_eV": 0.0}}, {"line": "O 1s", "atom": "O2", "which_is": "O in CO, bonded to C, and to 2 Mo of the surface", "atoms_like_it_with_itself": 2, "bond_lengths_ang": {"C": [1.27], "surface Mo": [2.29, 2.38]}, "height_over_the_clean_face's_outermost_heavy_atom_ang": 1.9, "binding_energy_eV": {"r²SCAN": 531.61, "RPBE": 531.62, "PBEsol": 531.79}, "shifts": [{"from": "free CoCp(CO)2's O bonded to C", "eV": {"r²SCAN": -2.78, "RPBE": -2.8, "PBEsol": -2.55}, "initial-state_part_in_r²SCAN_eV": 0.52, "final-state_part_in_r²SCAN_eV": -3.3}], "in_r²SCAN": {"bader_charge_without_and_with_the_hole_e": [-1.2, -0.79], "species'_gain_of_bader_electrons_with_the_hole": 0.87, "range_of_the_like_atoms'_initial-state_shifts_from_this_one_eV": [0.0, 0.07], "correction_for_the_hole's_images_already_included_eV": 0.0}}, {"line": "C 1s", "atom": "C3", "which_is": "C in CO, bonded to O, and to 3 Mo of the surface", "atoms_like_it_with_itself": 2, "bond_lengths_ang": {"O": [1.27], "surface Mo": [1.96, 2.27, 2.33]}, "height_over_the_clean_face's_outermost_heavy_atom_ang": 1.4, "binding_energy_eV": {"r²SCAN": 284.51, "RPBE": 284.54, "PBEsol": 284.77}, "shifts": [{"from": "free CoCp(CO)2's C bonded to O and Co", "eV": {"r²SCAN": -3.68, "RPBE": -3.56, "PBEsol": -3.36}, "initial-state_part_in_r²SCAN_eV": -0.04, "final-state_part_in_r²SCAN_eV": -3.64}], "in_r²SCAN": {"bader_charge_without_and_with_the_hole_e": [0.05, -0.53], "species'_gain_of_bader_electrons_with_the_hole": 1.11, "range_of_the_like_atoms'_initial-state_shifts_from_this_one_eV": [0.0, 0.07], "correction_for_the_hole's_images_already_included_eV": 0.0}}, {"line": "C 1s", "atom": "C4", "which_is": "C in C5H5Co, bonded to H, 2 C and Co", "atoms_like_it_with_itself": 5, "bond_lengths_ang": {"H": [1.08], "C": [1.42, 1.43], "Co": [2.1]}, "height_over_the_clean_face's_outermost_heavy_atom_ang": 3.4, "binding_energy_eV": {"r²SCAN": 284.23, "RPBE": 284.25, "PBEsol": 284.3}, "shifts": [{"from": "free CoCp(CO)2's C bonded to H, 2 C and Co", "eV": {"r²SCAN": -2.04, "RPBE": -2.11, "PBEsol": -1.97}, "initial-state_part_in_r²SCAN_eV": 0.2, "final-state_part_in_r²SCAN_eV": -2.24}], "in_r²SCAN": {"bader_charge_without_and_with_the_hole_e": [-0.13, -1.25], "species'_gain_of_bader_electrons_with_the_hole": 0.77, "range_of_the_like_atoms'_initial-state_shifts_from_this_one_eV": [-0.06, 0.07], "correction_for_the_hole's_images_already_included_eV": -0.03}}, {"line": "Mo 3d5/2", "atom": "Mo5", "which_is": "surface Mo bonded to 10 Mo, and to C, O and Co of the species", "atoms_like_it_with_itself": 1, "bond_lengths_ang": {"Mo": "2.70 to 3.24", "species C": [2.35], "species O": [2.36], "species Co": [2.85]}, "height_over_the_clean_face's_outermost_heavy_atom_ang": 0.1, "binding_energy_eV": {"r²SCAN": 227.87, "RPBE": 227.86, "PBEsol": 227.88}, "shifts": [{"from": "the substrate's own line", "eV": {"r²SCAN": -0.02, "RPBE": -0.03, "PBEsol": -0.02}, "initial-state_part_in_r²SCAN_eV": 0.11, "final-state_part_in_r²SCAN_eV": -0.13}], "in_r²SCAN": {"bader_charge_without_and_with_the_hole_e": [0.36, -0.09], "correction_for_the_hole's_images_already_included_eV": 0.0}}, {"line": "Mo 3d5/2", "atom": "Mo6", "which_is": "surface Mo bonded to 10 Mo, and to C and O of the species", "atoms_like_it_with_itself": 3, "bond_lengths_ang": {"Mo": "2.64 to 3.24", "species C": [2.33], "species O": [2.38]}, "height_over_the_clean_face's_outermost_heavy_atom_ang": 0.1, "binding_energy_eV": {"r²SCAN": 227.81, "RPBE": 227.79, "PBEsol": 227.8}, "shifts": [{"from": "the substrate's own line", "eV": {"r²SCAN": -0.09, "RPBE": -0.1, "PBEsol": -0.09}, "initial-state_part_in_r²SCAN_eV": 0.04, "final-state_part_in_r²SCAN_eV": -0.13}], "in_r²SCAN": {"bader_charge_without_and_with_the_hole_e": [0.22, -0.21], "range_of_the_like_atoms'_initial-state_shifts_from_this_one_eV": [-0.06, 0.04], "correction_for_the_hole's_images_already_included_eV": 0.0}}, {"line": "Mo 3d5/2", "atom": "Mo7", "which_is": "surface Mo bonded to 10 Mo, and to Co of the species", "atoms_like_it_with_itself": 3, "bond_lengths_ang": {"Mo": "2.64 to 3.23", "species Co": [2.34]}, "height_over_the_clean_face's_outermost_heavy_atom_ang": 0.1, "binding_energy_eV": {"r²SCAN": 227.84, "RPBE": 227.81, "PBEsol": 227.82}, "shifts": [{"from": "the substrate's own line", "eV": {"r²SCAN": -0.06, "RPBE": -0.08, "PBEsol": -0.08}, "initial-state_part_in_r²SCAN_eV": -0.06, "final-state_part_in_r²SCAN_eV": 0.0}], "in_r²SCAN": {"bader_charge_without_and_with_the_hole_e": [0.11, -0.36], "range_of_the_like_atoms'_initial-state_shifts_from_this_one_eV": [-0.04, 0.07], "correction_for_the_hole's_images_already_included_eV": 0.0}}, {"line": "Mo 3d5/2", "atom": "Mo8", "which_is": "surface Mo bonded to 10 Mo, and to C of the species", "atoms_like_it_with_itself": 2, "bond_lengths_ang": {"Mo": "2.67 to 3.12", "species C": [1.95]}, "height_over_the_clean_face's_outermost_heavy_atom_ang": 0.0, "binding_energy_eV": {"r²SCAN": 227.73, "RPBE": 227.71, "PBEsol": 227.7}, "shifts": [{"from": "the substrate's own line", "eV": {"r²SCAN": -0.17, "RPBE": -0.18, "PBEsol": -0.19}, "initial-state_part_in_r²SCAN_eV": -0.16, "final-state_part_in_r²SCAN_eV": -0.01}], "in_r²SCAN": {"bader_charge_without_and_with_the_hole_e": [0.3, -0.17], "correction_for_the_hole's_images_already_included_eV": 0.0}}], "agreement_of_the_functionals": {"shifts_whose_sign_they_agree_on": 5, "shifts_whose_sign_they_disagree_on": 0, "other_shifts_within_0.1_eV_of_zero_in_one_or_more": 3, "their_mean_span": "0.13 eV, or 8% of the shifts' mean size"}, "clean_face's_top_atoms'_binding_energies_in_r²SCAN_eV": ["Mo bonded to 10 Mo, 0.0 Å deep: 227.71", "Mo bonded to 14 Mo, 2.1 Å deep: 228.03"], "structure": {"about": "In Å, with z along the outward normal. The atoms with lines are numbered, and the rest of the species and the slab's nearest atoms follow.", "cell_ang": [[10.891, 0.0, 0.0], [-3.63, 10.268, 0.0], [0.0, 0.0, 21.0]], "atoms": ["Co1 0.00 0.00 0.00", "O2 -5.18 -1.11 0.17", "C3 -5.12 0.04 -0.38", "C4 -0.62 -1.14 1.65", "Mo5 -1.86 1.38 -1.66", "Mo6 -3.70 -1.28 -1.69", "Mo7 -1.06 -1.21 -1.70", "Mo8 -0.08 3.94 -1.71", "C 0.81 -1.07 1.59", "C 1.19 0.30 1.70", "C 0.01 1.08 1.81", "C -1.11 0.20 1.76", "H -1.21 -2.03 1.61", "H 1.48 -1.91 1.50", "H 2.21 0.67 1.70", "H -0.03 2.15 1.89", "H -2.14 0.49 1.80", "C -1.27 3.24 -0.34", "O -2.29 2.76 0.20", "Mo -4.65 1.36 -1.76", "Mo -2.94 3.96 -1.71", "Mo -6.51 -1.18 -1.70", "Mo 0.87 1.38 -1.68", "Mo -4.64 -2.46 -3.86", "Mo -1.00 2.66 -3.87", "Mo -2.80 -3.80 -1.76", "Mo -1.93 -2.47 -3.91", "Mo -0.10 0.10 -3.87", "Mo 1.73 -1.21 -1.70", "Mo 2.65 3.92 -1.75", "Mo -2.82 0.10 -3.87", "Mo 0.84 5.26 -3.93", "Mo -0.11 -3.79 -1.77", "Mo -1.04 6.54 -1.77", "Mo 3.49 1.40 -1.74", "Mo -1.89 5.23 -3.87", "Mo 1.72 2.68 -3.91", "Mo 1.71 6.48 -1.80", "Mo 0.80 -2.46 -3.89", "Mo -5.55 0.09 -3.90", "Mo -3.71 2.70 -3.92"]}, "run_times": ["the ground state of a slab in VASP, in PBEsol and then RPBE and then r²SCAN (79 atoms): 4,112 s on 16 vCPUs (AMD EPYC).", "a core hole of a slab in VASP, in PBEsol and then RPBE and then r²SCAN, 8 runs (79 atoms): 1,899 to 4,190 s each on 16 vCPUs (AMD EPYC, Intel Xeon)."]}